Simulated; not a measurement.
{"material": "amorphous SiO₂/largely crystalline HfO₂ with an oxide layer of 50% Al and 50% Ge", "family": "dipole layers between amorphous silica and largely crystalline hafnia", "design": {"dopant": "Ge", "codopant": "Al", "share": 50}, "added_cations_1e14_per_cm2": {"Al": 3.63, "Ge": 3.63}, "method": "Learned potentials made this structure. NEP89 quenched the two films, and PET-MAD relaxed them, and then, with every mass set to 25 u, melted the middle of the stack at 5000 K, held it at 3200 K for 4.5 ps, cooled it to 1400 K in 9 ps and then to 100 K, and relaxed it. r²SCAN at 500 eV (PAW, Γ point, dipole correction) then relaxed it for up to 12 steps, towards 0.12 eV/Å. Atoms tagged 0 stayed where the potentials put them, and those tagged 2 moved as one body. The undoped stacks' and crystalline oxides' values were calculated beforehand in the DFT code, with the same PAW files. A threshold shift is the vacuum step of a blank, which is the same stack with a layer of HfO₂, less this stack's.", "check_against_measurements": "This method missed its check: for six elements, differences between mean shifts were 0.32 V off, where 0.25 was allowed and predicting no change gives 0.44. That supports a large change's direction, and not its size. The other quantities are unchecked. Measured with Al alone, in other stacks: +40 mV for each 10¹⁴/cm² (Suarez-Segovia et al., IEEE Electron Device Letters), and +0.12 V for 0.56 nm of its oxide (Zheng et al., IEEE Transactions on Electron Devices, 2022). No measured shift was compared for Ge.", "limits": "There is no silicon channel, gate metal or fixed charge, and the layer was put at the interface by hand. The potentials have no explicit long-range electrostatics. PET-MAD's energies favour large dipoles more than r²SCAN's do, so it probably exaggerates differences between layers. The slab's free faces can set its gap. The melt's height is fixed by an assumed volume for each oxide, which the added thickness mostly repeats.", "note": "This is one small glass. Its step scatters from glass to glass by 0.6 to 1.2 V, depending on the layer, so only the mean of many is a prediction. A state's shares are as the DFT code divides it among the atoms, and another division would give other shares.", "zero_of_the_shifts": "The blank only adds HfO₂ to HfO₂, which should shift nothing, yet its vacuum step lies 0.26 ± 0.05 V from that of the stack with no layer, for an unknown cause. So the zero of these shifts is unsure by about that much, and those from the blank were mostly more negative than the measured ones.", "threshold_shift_of_all_cells_V": {"mean": 0.237, "standard_error": 0.084, "cells": 124, "mean_from_the_stack_with_no_layer": 0.502}, "r2SCAN": {"vacuum_step_hafnia_less_silica_eV": -1.244, "slab_gap_eV": 3.819, "highest_filled_state_shares": {"O": 0.94, "Si": 0.0, "Hf": 0.06, "Ge": 0.0, "Al": 0.0}, "lowest_empty_state_shares": {"O": 0.55, "Si": 0.02, "Hf": 0.26, "Ge": 0.16, "Al": 0.02}, "threshold_shift_V": 0.154, "largest_force_left_eV_per_angstrom": 0.078, "dopants": {"Al": {"effective_coordination_number": 4.64, "oxygen_bond_angstrom": 1.843, "share_of_its_oxygens_on_Si": 0.11, "share_of_its_oxygens_on_Hf": 0.84}, "Ge": {"effective_coordination_number": 3.95, "oxygen_bond_angstrom": 1.758, "share_of_its_oxygens_on_Si": 0.21, "share_of_its_oxygens_on_Hf": 0.64}}, "Si_O_Si_bridges": 45, "oxygens_on_one_Si": 7, "O_O_bonds": 0}, "structure_from_the_learned_potentials": {"cell_angstrom": [10.5, 10.5, 29.0], "elements": "O O O Si O O Si Si O O O O O O Si O O Si Si O O O Si O O Si Si Si Si O O O Si Si O O O O O O O O O Si O Si O O O O O O Si Si Si O Si O Si O Si O O Si O Si Si O O O O O O O Hf Hf O O O Hf O O O Hf O Hf Hf O O O O Hf O Hf O O Hf O Hf O Hf O O Hf O Hf O O O O O O Hf O O O O Hf Hf Hf O O O O O Hf O Hf O O O Hf Hf Hf O O Hf O Hf O O O O O O O O O O O O Ge Al Ge Al Ge O O Ge O O Al Al O O O", "tags": "0101010001001100011110011111000000101000011100110011001110000000111100112121111221111222211111112111122221221222211122112221111212112112212211211111111111111111111111", "positions_angstrom": [[1.491, 1.993, 8.877], [2.11, 6.147, 12.192], [9.067, 2.102, 5.371], [4.721, 9.11, 11.746], [9.126, 8.83, 7.529], [2.023, 3.693, 12.941], [10.117, 4.784, 8.253], [3.852, 3.66, 6.54], [1.049, 8.034, 7.595], [3.146, 8.666, 12.413], [8.272, 7.332, 5.528], [5.706, 0.946, 8.098], [7.588, 2.341, 9.574], [0.186, 10.174, 8.978], [5.2, 6.271, 7.154], [8.322, 10.027, 5.333], [3.523, 3.583, 8.1], [0.653, 0.955, 9.794], [2.557, 4.654, 11.747], [8.153, 5.184, 13.907], [6.168, 9.333, 12.41], [2.605, 4.09, 5.628], [10.39, 8.672, 8.531], [1.663, 0.344, 10.901], [9.446, 6.154, 11.832], [8.892, 2.993, 10.33], [7.56, 9.904, 11.748], [8.306, 5.095, 12.331], [1.323, 4.971, 6.002], [8.034, 4.657, 5.725], [4.728, 7.453, 6.149], [4.507, 6.543, 8.602], [7.152, 0.854, 8.849], [3.943, 8.838, 6.444], [2.436, 7.65, 10.05], [4.949, 4.838, 6.45], [9.708, 4.338, 9.746], [9.481, 3.463, 7.549], [6.614, 1.457, 5.652], [8.233, 0.871, 7.63], [0.058, 4.29, 5.263], [7.262, 10.368, 10.16], [4.319, 0.131, 11.392], [3.826, 7.85, 9.233], [1.112, 4.947, 7.63], [1.286, 8.006, 5.983], [9.944, 1.75, 10.48], [3.39, 2.287, 10.602], [4.82, 10.1, 6.018], [6.773, 6.34, 7.416], [8.595, 3.567, 11.82], [10.057, 7.66, 9.734], [9.26, 3.594, 5.932], [5.319, 1.043, 6.508], [2.627, 3.078, 9.371], [5.017, 7.013, 12.963], [2.994, 1.014, 11.528], [9.29, 6.03, 7.613], [9.034, 8.709, 5.904], [0.013, 8.662, 5.255], [8.076, 6.075, 6.532], [2.578, 8.879, 5.594], [1.52, 6.485, 5.505], [8.101, 0.973, 6.007], [4.878, 8.302, 10.371], [2.076, 7.631, 11.624], [9.734, 7.64, 11.323], [0.012, 9.893, 14.549], [3.565, 8.89, 8.024], [4.25, 2.17, 6.112], [0.625, 8.224, 12.0], [8.223, 0.392, 12.834], [6.882, 5.436, 23.039], [2.595, 0.999, 13.138], [4.17, 5.673, 23.139], [4.65, 9.144, 19.388], [2.254, 4.171, 19.856], [7.564, 5.636, 17.956], [5.211, 3.968, 19.355], [4.287, 1.77, 23.178], [8.194, 0.322, 23.181], [0.475, 9.391, 17.505], [7.936, 3.77, 16.116], [9.918, 8.899, 19.636], [6.898, 5.506, 11.569], [6.952, 7.364, 22.352], [1.388, 3.629, 21.57], [5.248, 7.386, 23.572], [10.468, 3.554, 23.158], [3.475, 2.961, 15.611], [3.047, 4.907, 17.555], [7.252, 0.389, 17.705], [0.164, 7.111, 19.963], [2.376, 9.552, 14.343], [8.311, 1.402, 20.845], [2.359, 0.608, 15.638], [9.544, 9.144, 22.974], [8.61, 7.71, 18.702], [3.909, 5.634, 19.433], [10.168, 4.379, 18.317], [1.47, 3.619, 18.072], [8.011, 8.122, 23.745], [8.297, 6.246, 21.208], [9.16, 5.173, 22.733], [5.677, 2.02, 21.745], [6.766, 3.765, 18.151], [2.701, 2.18, 22.097], [4.88, 5.46, 21.324], [1.028, 10.264, 19.754], [2.316, 5.086, 22.576], [2.965, 0.062, 23.338], [8.469, 9.077, 21.264], [6.372, 3.942, 21.591], [10.2, 2.027, 14.453], [3.429, 9.713, 20.963], [2.616, 1.865, 18.194], [10.243, 6.833, 23.218], [4.16, 9.0, 22.808], [9.468, 2.622, 16.41], [3.905, 1.227, 16.906], [4.617, 3.721, 23.653], [5.478, 0.081, 23.299], [8.005, 3.36, 22.637], [6.343, 6.736, 15.434], [8.87, 10.443, 18.81], [7.442, 7.472, 17.061], [4.99, 7.26, 18.819], [9.372, 1.865, 22.515], [5.575, 4.397, 13.95], [0.192, 0.416, 23.126], [9.042, 7.881, 15.974], [1.706, 2.471, 14.445], [6.814, 0.18, 21.673], [9.112, 5.733, 19.433], [2.745, 6.874, 20.371], [2.863, 7.414, 23.034], [1.674, 0.284, 21.605], [6.138, 0.012, 19.522], [1.28, 6.891, 21.827], [5.785, 8.834, 21.405], [0.243, 1.959, 20.856], [10.4, 4.994, 21.124], [0.822, 8.86, 21.941], [5.773, 1.759, 17.287], [3.426, 10.04, 17.997], [3.583, 6.045, 15.146], [8.236, 2.285, 18.215], [5.626, 4.515, 16.524], [6.428, 9.168, 17.188], [4.186, 8.871, 14.894], [0.202, 1.733, 18.049], [0.037, 8.738, 15.923], [9.425, 1.571, 19.414], [5.446, 5.336, 12.494], [1.487, 0.29, 18.126], [3.971, 4.615, 16.06], [7.686, 4.12, 20.033], [0.908, 3.457, 16.077], [4.804, 7.24, 14.703], [8.533, 8.626, 11.636], [8.458, 0.813, 15.931], [6.891, 4.812, 15.084], [9.188, 0.567, 14.274], [4.164, 4.706, 11.531], [1.998, 4.316, 10.243], [1.543, 8.07, 15.313]]}, "structure_after_r2SCAN": {"cell_angstrom": [10.5, 10.5, 29.0], "elements": "O O O Si O O Si Si O O O O O O Si O O Si Si O O O Si O O Si Si Si Si O O O Si Si O O O O O O O O O Si O Si O O O O O O Si Si Si O Si O Si O Si O O Si O Si Si O O O O O O O Hf Hf O O O Hf O O O Hf O Hf Hf O O O O Hf O Hf O O Hf O Hf O Hf O O Hf O Hf O O O O O O Hf O O O O Hf Hf Hf O O O O O Hf O Hf O O O Hf Hf Hf O O Hf O Hf O O O O O O O O O O O O Ge Al Ge Al Ge O O Ge O O Al Al O O O", "tags": "0101010001001100011110011111000000101000011100110011001110000000111100112121111221111222211111112111122221221222211122112221111212112112212211211111111111111111111111", "positions_angstrom": [[1.491, 1.993, 8.877], [2.101, 6.218, 12.136], [9.067, 2.102, 5.371], [4.812, 9.021, 11.776], [9.126, 8.83, 7.529], [2.273, 3.771, 12.811], [10.117, 4.784, 8.253], [3.852, 3.66, 6.54], [1.049, 8.034, 7.595], [3.134, 8.711, 12.436], [8.272, 7.332, 5.528], [5.706, 0.946, 8.098], [7.566, 2.343, 9.582], [0.207, 10.161, 9.022], [5.2, 6.271, 7.154], [8.322, 10.027, 5.333], [3.523, 3.583, 8.1], [0.653, 0.969, 9.812], [2.655, 4.789, 11.632], [8.235, 5.461, 13.745], [6.222, 9.536, 12.405], [2.605, 4.09, 5.628], [10.39, 8.672, 8.531], [1.652, 0.432, 10.963], [9.585, 6.155, 11.713], [8.874, 3.001, 10.322], [7.628, 9.952, 11.702], [8.373, 5.2, 12.196], [1.323, 4.971, 6.002], [8.034, 4.657, 5.725], [4.728, 7.453, 6.149], [4.507, 6.543, 8.602], [7.152, 0.854, 8.849], [3.943, 8.838, 6.444], [2.469, 7.738, 10.056], [4.949, 4.838, 6.45], [9.708, 4.331, 9.74], [9.481, 3.463, 7.549], [6.614, 1.457, 5.652], [8.233, 0.871, 7.63], [0.058, 4.29, 5.263], [7.326, 10.337, 10.103], [4.312, 0.006, 11.251], [3.867, 7.869, 9.243], [1.112, 4.947, 7.63], [1.286, 8.006, 5.983], [9.932, 1.77, 10.47], [3.465, 2.283, 10.557], [4.82, 10.1, 6.018], [6.773, 6.34, 7.416], [8.542, 3.622, 11.79], [10.046, 7.665, 9.711], [9.26, 3.594, 5.932], [5.319, 1.043, 6.508], [2.646, 3.062, 9.36], [5.15, 7.344, 12.774], [3.087, 0.991, 11.469], [9.29, 6.03, 7.613], [9.034, 8.709, 5.904], [0.013, 8.662, 5.255], [8.076, 6.075, 6.532], [2.578, 8.879, 5.594], [1.52, 6.485, 5.505], [8.101, 0.973, 6.007], [4.964, 8.249, 10.364], [2.072, 7.723, 11.62], [9.755, 7.682, 11.296], [0.171, 10.093, 14.38], [3.565, 8.89, 8.024], [4.25, 2.17, 6.112], [0.616, 8.315, 11.954], [8.382, 0.49, 12.667], [7.19, 5.767, 22.694], [2.79, 1.053, 13.101], [4.478, 6.004, 22.794], [4.957, 9.398, 19.074], [2.537, 4.584, 19.524], [7.864, 5.866, 17.613], [5.503, 4.262, 19.116], [4.595, 2.102, 22.834], [8.502, 0.653, 22.836], [0.644, 9.58, 17.256], [8.096, 3.982, 15.845], [10.23, 9.189, 19.28], [6.998, 5.671, 11.395], [7.26, 7.695, 22.008], [1.696, 3.96, 21.225], [5.557, 7.717, 23.227], [10.776, 3.885, 22.814], [3.726, 3.132, 15.354], [3.297, 5.164, 17.226], [7.491, 0.687, 17.454], [0.512, 7.408, 19.591], [2.442, 9.705, 14.295], [8.632, 1.722, 20.513], [2.41, 0.793, 15.662], [9.853, 9.475, 22.63], [8.815, 7.991, 18.461], [4.23, 5.939, 19.085], [10.426, 4.611, 18.016], [1.747, 3.89, 17.778], [8.319, 8.453, 23.401], [8.605, 6.577, 20.863], [9.468, 5.504, 22.388], [5.986, 2.351, 21.401], [7.033, 4.016, 17.879], [3.009, 2.511, 21.752], [5.189, 5.792, 20.98], [1.301, 10.606, 19.395], [2.624, 5.417, 22.231], [3.273, 0.394, 22.994], [8.778, 9.408, 20.919], [6.68, 4.273, 21.246], [10.394, 2.224, 14.217], [3.739, 10.067, 20.631], [2.915, 2.17, 17.969], [10.552, 7.164, 22.874], [4.468, 9.331, 22.464], [9.685, 2.909, 16.142], [4.188, 1.482, 16.717], [4.926, 4.052, 23.309], [5.786, 0.412, 22.954], [8.313, 3.692, 22.292], [6.483, 7.041, 15.257], [9.12, 10.726, 18.513], [7.407, 7.752, 17.028], [5.502, 7.497, 18.399], [9.68, 2.196, 22.171], [5.651, 4.751, 13.809], [0.501, 0.747, 22.781], [8.986, 8.23, 15.796], [1.898, 2.601, 14.306], [7.122, 0.511, 21.328], [9.405, 6.025, 19.101], [3.208, 7.337, 19.977], [3.172, 7.745, 22.69], [1.982, 0.615, 21.26], [6.364, 0.365, 19.262], [1.588, 7.222, 21.482], [6.093, 9.166, 21.061], [0.561, 2.308, 20.494], [10.708, 5.329, 20.788], [1.13, 9.191, 21.597], [6.03, 2.094, 17.06], [3.688, 10.286, 17.745], [3.72, 6.288, 14.871], [8.522, 2.562, 17.94], [5.808, 4.817, 16.325], [6.483, 9.546, 17.01], [4.293, 9.104, 14.804], [0.476, 1.98, 17.683], [0.061, 8.891, 15.723], [9.749, 1.834, 19.091], [5.534, 5.608, 12.301], [1.734, 0.531, 17.694], [4.189, 4.826, 15.716], [8.001, 4.43, 19.708], [1.135, 3.74, 15.797], [4.944, 7.511, 14.566], [8.506, 8.595, 11.644], [8.638, 1.082, 15.69], [7.035, 5.116, 14.944], [9.364, 0.77, 14.073], [4.246, 4.984, 11.35], [2.048, 4.336, 10.191], [1.561, 8.169, 15.137]]}, "run_times": ["melt and quench of 2 cells with the learned potential PET-MAD, 64 runs (166 atoms): 2,075 to 5,449 s each on 4 vCPUs (AMD EPYC, Intel Xeon).", "r²SCAN relaxation, 128 runs (166 atoms): 101 to 726 s each on 16 vCPUs (AMD EPYC, Intel Xeon).", "HSE06 single point, 4 runs (166 atoms): 355 to 490 s each on 16 vCPUs (AMD EPYC)."]}